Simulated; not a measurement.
{"formula": "YPt2GaGe", "space_group": "P4/nmm", "property": "relaxed structure and formation energy", "method": {"name": "r²SCAN", "program": "our DFT code", "known_error": "On alloys and other crystals with few anions or none in our tests, it missed measured formation enthalpies by 0.05 eV per atom and volumes by 1.5% on average. Its competing phases and elements may have used any of our builds. Put on one zero, their energies agreed within 0.13 meV per atom in nine of ten, but about one magnetic run in fifty ended in another state."}, "notes": ["The values with spin–orbit coupling rest on a further run, with no atom moved. All the others leave it out. In our tests on six compounds, our DFT code and VASP differed by 0.01 eV per atom on average in the coupling's effect on the formation energy.", "The hull is built from a list of measured and predicted phases of these elements, in the same method. Most of those were relaxed by a learned potential and then loosely by DFT, which in a few left the potential's cell as it was.", "In our tests the cohesive energies of 22 transition metals missed by 0.4 eV per atom on average, and a compound carries its elements' errors in proportion.", "The states at the Fermi level are averaged over about 0.1 eV.", "A label such as Pt1 counts that element's sites, in the structure's order.", "The formation energy is relative to hcp Y (ferromagnetic in r²SCAN, unlike the real metal; the moments lower that metal by about 40 meV per Y atom), fcc Pt, α-Ga and diamond Ge.", "Our list of phases has no other structure of this formula, so none was compared."], "values": {"formation_energy_eV_per_atom": -0.969, "energy_above_hull_meV_per_atom": 57, "cohesive_energy_eV_per_atom": 5.41, "band_gap_eV": 0.0, "states_at_fermi_level_per_eV_per_atom": 0.45, "unenhanced_sommerfeld_coefficient_mJ_per_K2_per_mol_of_atoms": 1.06, "density_g_per_cm3": 11.25, "volume_Å3_per_atom": 18.35, "magnetic_order": "none", "formation_energy_with_spin_orbit_eV_per_atom": -0.955, "band_gap_with_spin_orbit_eV": 0.0, "states_at_fermi_level_with_spin_orbit_per_eV_per_atom": 0.44, "dimensions_of_bonding": 3, "is_polar": false, "nearest_neighbours_Å": {"Pt–Ga": 2.44, "Pt–Ge": 2.51, "Y–Pt": 3.2}, "neighbours": {"Y": "8 Pt (4 at 3.20 and 4 at 3.37 Å), 4 Ga at 3.21 Å and 4 Ge at 3.33 Å", "Pt1": "4 Ga at 2.52 Å, 4 Pt at 2.96 Å and 4 Y at 3.37 Å [distorted cuboctahedron]", "Pt2": "1 Ga at 2.44 Å, 4 Ge at 2.51 Å and 4 Y at 3.20 Å", "Ga": "5 Pt (1 at 2.44 and 4 at 2.52 Å) and 4 Y at 3.21 Å", "Ge": "4 Pt at 2.51 Å, 4 Ge at 2.96 Å and 4 Y at 3.33 Å [distorted cuboctahedron]"}, "lowest_mixture_of_other_formulas": [{"formula": "YPtGe", "space_group": "Pmmn", "share_of_atoms": 0.6, "formation_energy_eV_per_atom": -1.237, "structure_is_by_analogy": true}, {"formula": "PtGa", "space_group": "P6_3/mmc", "share_of_atoms": 0.4, "formation_energy_eV_per_atom": -0.708, "structure_is_from": "Alexandria"}], "energy_above_that_mixture_meV_per_atom": 57}, "structure": {"origin_choice": 2, "cell": {"a": 4.191, "c": 10.442}, "sites": [["Y", "2c", 0.25, 0.25, 0.2525], ["Pt", "2a", 0.75, 0.25, 0], ["Pt", "2c", 0.25, 0.25, 0.6315], ["Ga", "2c", 0.25, 0.25, 0.8653], ["Ge", "2b", 0.75, 0.25, 0.5]], "relaxed_in": "r²SCAN", "before_relaxation": {"source": "a calculated one from the Open Quantum Materials Database", "space_group": "P4/nmm", "origin_choice": 2, "cell": {"a": 4.162, "c": 10.848}, "sites": [["Y", "2c", 0.25, 0.25, 0.2525], ["Pt", "2a", 0.75, 0.25, 0], ["Pt", "2c", 0.25, 0.25, 0.6387], ["Ga", "2c", 0.25, 0.25, 0.8651], ["Ge", "2b", 0.75, 0.25, 0.5]]}}, "notes_on_the_results": {"notes": ["DFT reaches this structure both by itself and after a learned potential has taken the relaxation's first steps. No distortion of lower symmetry was looked for, except any that an order of spins or orbitals brings, so the crystal may be unstable against one.", "No lower state came from starting with parallel or opposed spins. The first, coarse run had moments, which died in the relaxation."]}, "run_times": {"relaxation_and_ground_state": ["The learned potential PET-MAD, first guess at the structure, which DFT may not use (10 atoms): 16 s on 4 vCPUs (AMD EPYC).", "Our DFT code, r²SCAN single point, 10 runs (10 atoms): from 12 s (200 k-points, light settings) to 38 s (196 k-points, spin-polarised, light settings) on 4 vCPUs (Intel Xeon), summing to 3.5 min.", "Our DFT code, r²SCAN single point, 3 runs (20 atoms, spin-polarised, light settings): from 17 s (100 k-points) to 32 s (108 k-points) on 16 vCPUs (Intel Xeon), summing to 67 s.", "Our DFT code, r²SCAN relaxation, 3 runs (10 atoms): from 20 s (486 k-points, 5 steps) to 42 s (196 k-points, spin-polarised, 9 steps) on 16 vCPUs (Intel Xeon), summing to 90 s.", "Our DFT code, r²SCAN relaxation (10 atoms, 100 k-points, 4 steps): 15 s on 4 vCPUs (Intel Xeon).", "Our DFT code, r²SCAN single point with band energies (10 atoms, 256 k-points, bands at 126 k-points): 11 s on 16 vCPUs (Intel Xeon).", "Our DFT code, r²SCAN single point with density of states (10 atoms, 147 k-points, 1,176-point k-mesh for the density of states): 20 s on 4 vCPUs (Intel Xeon).", "Our DFT code, r²SCAN+SOC single point with density of states (10 atoms, 147 k-points, 1,176-point k-mesh for the density of states): 18 s on 16 vCPUs (AMD EPYC).", "Together these used 67 vCPU-minutes."]}}